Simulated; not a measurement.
{"film": "amorphous Al₂O₃", "guest": "Na", "charge": "+1", "method": "Plane-wave PAW DFT in our DFT code, at Γ, in fixed periodic cells with one added atom of the guest. Many starts were proposed by a learned potential, and r²SCAN found every structure here, with a cutoff of 330 eV, coarse grids and a held total spin. Energies are single points at those structures, with a free spin and the program's search for lower electronic states, in r²SCAN, r²SCAN+rVV10 and PBEsol at 570 eV, and in HSE06 and DD-PBE0 at 510 eV. (The cutoffs are smooth, and the program's warnings quote their upper ends, 10% higher.) Another method may prefer another site, spin or path than r²SCAN's. DD-PBE0 is PBE0 with 1/ε∞ of exact exchange, here 0.36. A full shell with a wide gap was tested for a magnetic state only in r²SCAN. There is no spin–orbit coupling, and no thermal or zero-point term. A cell's highest filled and lowest empty Kohn–Sham levels are given where they lie at the guest, shifted for its images, which can put them outside the gap.", "cells": "The film is modelled by 6 periodic cells, with no surface, which were chosen from 8 for a low energy and a wide gap. First the learned potential PET-MAD-S 1.6 quenched them from the melt at a median rate of about 60 K/ps, with springs to keep hot anions from pairing. r²SCAN, in an earlier build of our DFT code, then aged each by keeping whichever of over 100 local disturbances lowered it, and r²SCAN+rVV10 relaxed it to zero stress. This record uses 4 of them.", "check_against_measurements": "This film and charge haven't been checked. In the method's main check, which it missed, singly charged ions' barriers in SiO₂ and As₂Se₃ were about a quarter too low. Six looser comparisons were from 56% too low to 31% too high, and four disputed or doubtful measurements were missed by factors of 2 to 9.", "known_errors": "Cells' barriers scatter by a median 21% of their mean. A missed chain leaves a barrier too high, and a missed site too low. Searched twice as hard from another seed, 11 barriers under 2.8 eV moved by a mean of 7% (37% at worst). Higher ones are usually too high: 11 moved by a mean of 12% (39% at worst), mostly downwards. The RPA, at r²SCAN's structures, differed from 113 full shells' barriers by a mean of 4%, and VASP's r²SCAN from 14 barriers by 1%. In cells four times as large, 9 barriers at charge +1 moved by a mean of 1.4%, and 3 other saddles weren't found again. Real films have rarer and deeper traps, and other defects, than a few small cells do.", "film_alone": {"atoms_in_a_cell": {"Al": 44, "O": 66}, "density_g_per_cm3": 3.18, "r²SCAN_permittivity_at_Γ_as_a_median_of_three_cells": {"static": 7.99, "optical": 2.79}, "gap_at_Γ_eV": {"r²SCAN": 4.46, "r²SCAN+rVV10": 4.38, "PBEsol": 3.7, "HSE06": 5.53, "DD-PBE0": 7.41}}, "definitions": "A cell's barrier is the highest top on the lowest chain of hops found that takes the guest from its lowest site to a site at least 10 Å away, and counts from the lowest site. The search, in r²SCAN, pulled the guest from the low sites in many directions, ran elastic bands between some of them, converged the saddles that mattered, and relaxed to both sides of each. The other methods were run only at the first site and r²SCAN's one or two highest tops, so they can miss their own highest. It's that atom's own barrier, with no field and no other defect. The charge is the whole cell's, and the barrier has no correction for its images. The film's strain energy is that of its atoms as they stand, with the guest taken away, over the untouched film. Its lasting change compares the last site with the first, each emptied and relaxed. Two of the film's atoms count as bonded up to 0.33 Å over their covalent radii's sum, unless both are Si, Ge, B or P and they share two or more N, O or C neighbours. A bond is listed as broken or made only if their distance also changes by over 0.5 Å, and a metal's contacts with metals, Si or Ge aren't listed.", "this_charge's_mean_energy_over_the_stablest_at_mid-gap_eV": {"r²SCAN": 0.0, "HSE06": 0.0}, "mean_barrier_eV": {"r²SCAN": 2.84, "r²SCAN+rVV10": 2.83, "PBEsol": 2.64, "HSE06": 2.81, "DD-PBE0": 2.84}, "methods_spread_percent_of_r²SCAN's": 7, "methods_agree_on_the_cells'_order": false, "rates": {"about": "log₁₀ of the rate a second of such a move, from each method's mean barrier, with an assumed prefactor of 10¹³ a second, no field, and the film and the charge unchanged. An error of 0.2 eV is 1.5 powers of ten at 400 °C.", "100 °C": {"r²SCAN": -25.4, "r²SCAN+rVV10": -25.2, "PBEsol": -22.7, "HSE06": -25.0, "DD-PBE0": -25.4, "r²SCAN's_slowest_and_fastest_cells": [-30.8, -20.0]}, "400 °C": {"r²SCAN": -8.3, "r²SCAN+rVV10": -8.2, "PBEsol": -6.8, "HSE06": -8.0, "DD-PBE0": -8.3, "r²SCAN's_slowest_and_fastest_cells": [-11.3, -5.3]}}, "by_cell": {"cell 1": {"search": "4 paths that a learned potential proposed, 311 pulls and 13 bands met 44 sites and 22 converged saddles, in 7,871 force calls, of which the last 4,647 gained little or nothing.", "barrier_eV": {"r²SCAN": 3.24, "r²SCAN+rVV10": 3.21, "PBEsol": 2.9, "HSE06": 3.31, "DD-PBE0": 3.47, "RPA on r²SCAN's orbitals, at Γ only, with a screening cutoff of 400 eV": 3.35}, "r²SCAN": {"lowest_site": {"film's_bonds_changed": {"broken": {"Al–O": 1}, "made": {"Al–O": 1}}, "neighbours_Å": "O 2.34, O 2.38, O 2.47, O 2.47, O 2.48, O 2.90", "guest's_Bader_charge_e": 0.89, "cell's_moment_μB": 0, "film's_strain_energy_eV": 0.77, "atoms_within_3.6_Å_of_the_guest_xyz": "O 1.34 -1.69 0.90; O 0.27 1.29 -1.98; O 1.26 2.06 0.54; O -2.00 -0.44 1.39; O -2.03 0.21 -1.40; O 2.84 0.21 -0.54; Al -2.88 0.43 0.05; Al 0.76 2.68 -1.01; O 1.67 -0.93 -2.29; Al 2.49 -1.57 -0.70; Al -1.39 1.28 -2.56; Al 0.24 -3.06 1.26; Al 2.97 1.46 0.72; Al 2.02 0.85 -2.63; O -0.87 3.29 -0.60; Al -2.89 -1.99 0.79"}, "highest_top": {"distance_from_the_lowest_site_Å": 6.9, "film's_bonds_changed_since_then": {"broken": {"Al–O": 3}, "made": {"Al–O": 5}}, "neighbours_Å": "O 2.01, O 2.08, O 2.14, O 2.50, O 2.70", "guest's_Bader_charge_e": 0.86, "cell's_moment_μB": 0, "film's_strain_energy_eV": 3.25, "atoms_within_3.6_Å_of_the_guest_xyz": "O 1.69 1.08 -0.17; O -2.06 0.24 0.20; O -0.46 -2.00 -0.63; O 1.87 -1.34 0.99; Al 2.53 -0.38 -0.44; O 1.64 -1.00 -1.90; Al -1.69 1.75 1.24; Al -2.17 -1.59 -0.57; Al 0.80 -2.78 0.48; O 0.09 2.58 1.52; O 1.01 0.57 3.03; Al 1.87 2.60 0.62; Al 0.62 -2.50 -2.27; O -0.02 3.24 -1.39; O -1.76 1.02 2.88; Al 1.64 -1.22 2.93"}, "hops": [{"top_eV": 1.45, "neighbours_at_the_top_Å": "O 2.02, O 2.08, O 2.10, O 2.12, O 2.87", "next_site_eV": 0.74, "neighbours_there_Å": "O 2.24, O 2.29, O 2.34, O 2.39, O 2.46, O 2.73, O 2.83", "guest_moves_Å": 5.7, "film's_largest_move_Å": 0.8, "lesser_sites_passed": 2}, {"top_eV": 1.72, "neighbours_at_the_top_Å": "O 2.11, O 2.38, Al 2.48, O 2.51, O 2.57, O 2.65, O 2.82, O 2.84, O 2.91", "next_site_eV": 1.0, "neighbours_there_Å": "O 2.25, O 2.44, O 2.46, O 2.46, O 2.48, O 2.56, O 2.58, Al 2.66, Al 2.72, O 2.80", "guest_moves_Å": 3.9, "film's_largest_move_Å": 0.2, "lesser_sites_passed": 1}, {"top_eV": 3.24, "neighbours_at_the_top_Å": "O 2.01, O 2.08, O 2.14, O 2.50, O 2.70", "next_site_eV": 2.04, "neighbours_there_Å": "O 2.22, O 2.33, O 2.59, O 2.67, O 2.71, O 2.79", "guest_moves_Å": 4.1, "film's_largest_move_Å": 1.3, "lesser_sites_passed": 1}, {"top_eV": 2.21, "neighbours_at_the_top_Å": "O 2.25, O 2.32, O 2.50, O 2.55, O 2.89", "next_site_eV": 0.69, "neighbours_there_Å": "O 2.40, O 2.40, O 2.41, O 2.42, O 2.51, O 2.86", "guest_moves_Å": 0.5, "film's_largest_move_Å": 1.3, "lesser_sites_passed": 2}, {"top_eV": 3.22, "neighbours_at_the_top_Å": "O 2.02, O 2.17, O 2.19, O 2.44, O 2.75", "next_site_eV": 2.33, "neighbours_there_Å": "O 2.18, O 2.24, O 2.24, O 2.31, O 2.51", "guest_moves_Å": 4.4, "film's_largest_move_Å": 1.7, "lesser_sites_passed": 1}], "film's_bonds_changed_at_the_end": {"broken": {"Al–O": 1}, "made": {"Al–O": 2}}, "lasting_change_in_the_film_eV": 1.73}}, "cell 2": {"search": "168 pulls and 10 bands met 37 sites and 11 converged saddles, in 3,913 force calls, of which the last 3,638 gained little or nothing.", "barrier_eV": {"r²SCAN": 2.44, "r²SCAN+rVV10": 2.46, "PBEsol": 2.43, "HSE06": 2.4, "DD-PBE0": 2.32}, "r²SCAN": {"lowest_site": {"film's_bonds_changed": "none", "neighbours_Å": "O 2.21, O 2.25, O 2.30, O 2.42, O 2.73", "guest's_Bader_charge_e": 0.87, "cell's_moment_μB": 0, "film's_strain_energy_eV": 0.62, "atoms_within_3.6_Å_of_the_guest_xyz": "O -1.37 1.38 -1.06; O -0.67 -1.96 -0.88; O 2.25 0.36 0.30; O -0.34 -1.22 2.06; O -2.26 0.64 1.38; Al -1.03 0.37 2.57; Al 0.06 -2.82 0.53; Al 2.34 1.69 -0.93; O 1.73 -2.51 -0.07; O 1.07 2.86 -0.87; Al -2.44 2.11 0.31; Al -1.70 0.75 -2.71; Al 3.11 -1.28 0.20; Al -0.72 -1.92 -2.69; O -0.45 2.09 2.72; Al -2.45 -2.33 -0.74; Al -0.60 3.06 -1.59; O -2.47 -1.23 -2.23"}, "highest_top": {"distance_from_the_lowest_site_Å": 7.1, "film's_bonds_changed_since_then": {"broken": {"Al–O": 2}, "made": {"Al–O": 2}}, "neighbours_Å": "O 1.95, O 2.14, O 2.25, Al 2.44, O 2.66, O 2.70, O 2.70, O 2.87, Al 2.98", "guest's_Bader_charge_e": 0.85, "cell's_moment_μB": 0, "film's_strain_energy_eV": 1.71, "atoms_within_3.6_Å_of_the_guest_xyz": "O 0.62 -0.88 -1.63; O -1.12 1.03 1.50; O 2.00 -0.75 0.72; Al -1.53 1.89 -0.10; Al 1.69 -1.91 -0.76; O 0.29 2.60 0.46; Al 0.97 -1.50 2.00; O -1.08 1.62 -1.86; O -2.62 0.48 -0.44; Al 0.48 1.71 2.16; O -0.82 -1.59 2.24; Al -2.07 0.07 -2.14; O 0.78 -2.85 0.59; Al -1.83 -0.21 2.51; O 1.16 0.14 2.93; O 2.73 1.61 -0.21; Al 0.64 -0.51 -3.27; Al 3.11 0.57 1.24; O -1.98 -1.76 -2.13"}, "hops": [{"top_eV": 1.71, "neighbours_at_the_top_Å": "O 2.05, O 2.05, O 2.12, O 2.13, O 2.35, Al 2.50, Al 2.54, O 2.73, O 2.77", "next_site_eV": 0.3, "neighbours_there_Å": "O 2.16, O 2.27, O 2.28, O 2.37, O 2.38, O 2.70", "guest_moves_Å": 5.5, "film's_largest_move_Å": 0.6, "lesser_sites_passed": 1}, {"top_eV": 2.44, "neighbours_at_the_top_Å": "O 1.95, O 2.14, O 2.25, Al 2.44, O 2.66, O 2.70, O 2.70, O 2.87, Al 2.98", "next_site_eV": 0.39, "neighbours_there_Å": "O 2.15, O 2.20, O 2.32, O 2.36, O 2.42, O 2.44, O 2.52", "guest_moves_Å": 4.0, "film's_largest_move_Å": 0.5}, {"top_eV": 1.73, "neighbours_at_the_top_Å": "O 2.14, O 2.22, O 2.43, O 2.45, Al 2.47, O 2.52, O 2.53, Al 2.56, O 2.73", "next_site_eV": 1.71, "neighbours_there_Å": "O 2.20, O 2.23, O 2.29, O 2.31, Al 2.51, Al 2.53, O 2.61, O 2.62, O 2.66, O 2.67", "guest_moves_Å": 3.4, "film's_largest_move_Å": 0.6, "lesser_sites_passed": 1}], "film's_bonds_changed_at_the_end": "none", "lasting_change_in_the_film_eV": 0.0}}, "cell 3": {"search": "3 paths that a learned potential proposed, 253 pulls and 34 bands met 58 sites and 22 converged saddles, in 7,870 force calls, of which the last 4,714 gained little or nothing.", "barrier_eV": {"r²SCAN": 2.85, "r²SCAN+rVV10": 2.88, "PBEsol": 2.77, "HSE06": 2.74, "DD-PBE0": 2.68}, "r²SCAN": {"lowest_site": {"film's_bonds_changed": "none", "neighbours_Å": "O 2.21, O 2.22, O 2.31, O 2.33, O 2.36, O 2.40, O 2.65", "guest's_Bader_charge_e": 0.86, "cell's_moment_μB": 0, "highest_filled_level": {"over_the_film's_valence_edge_eV": -0.68, "share_on_the_guest": 0.01}, "film's_strain_energy_eV": 0.67, "atoms_within_3.6_Å_of_the_guest_xyz": "O -0.04 -1.97 1.01; O -0.24 2.15 0.48; O 2.13 0.70 -0.55; O 0.74 -1.59 -1.54; O -2.09 -0.23 1.07; O -1.81 -0.46 -1.51; O 1.26 -0.08 2.33; Al -1.85 1.64 1.03; Al 2.57 0.26 1.18; Al 2.19 -0.61 -1.77; Al -0.78 -1.56 -2.47; Al 0.22 -3.05 -0.40; Al -1.71 -2.05 1.76; Al -3.05 -1.03 -0.29; O 0.74 2.20 -2.36; Al -2.33 1.10 -2.09; O -2.55 2.03 -0.65; Al 0.65 -1.73 2.76; Al 0.86 3.02 1.43; O 3.12 -1.34 0.75; Al 2.15 2.47 -1.22; O -1.37 1.69 2.80"}, "highest_top": {"distance_from_the_lowest_site_Å": 4.4, "film's_bonds_changed_since_then": {"broken": {"Al–O": 1}, "made": {"Al–O": 3}}, "neighbours_Å": "O 2.03, O 2.07, O 2.40, O 2.50, O 2.55, O 2.62, O 2.76, Al 2.81", "guest's_Bader_charge_e": 0.85, "cell's_moment_μB": 0, "highest_filled_level": {"over_the_film's_valence_edge_eV": -0.2, "share_on_the_guest": 0.0}, "film's_strain_energy_eV": 2.34, "atoms_within_3.6_Å_of_the_guest_xyz": "O 1.80 0.62 0.71; O -0.93 -1.50 -1.07; O -2.06 1.20 -0.25; Al 0.86 0.78 2.21; O 1.61 -1.86 -0.42; O -0.31 -0.55 2.47; Al -2.28 -0.31 -1.15; O -0.60 2.13 1.40; O 0.08 0.84 -2.62; Al -0.68 2.71 -0.32; Al 0.63 -1.77 -2.10; O 0.99 2.64 -0.83; Al 2.92 -0.73 -0.97; Al 2.56 2.01 -0.02; Al -1.99 -2.77 -0.42; Al -0.72 -2.28 2.57; Al -2.62 1.97 1.37; O 2.21 -1.02 -2.60"}, "hops": [{"top_eV": 2.85, "neighbours_at_the_top_Å": "O 2.03, O 2.07, O 2.40, O 2.50, O 2.55, O 2.62, O 2.76, Al 2.81", "next_site_eV": 0.55, "neighbours_there_Å": "O 2.21, O 2.35, O 2.39, O 2.69, Al 2.71, O 2.78", "guest_moves_Å": 7.4, "film's_largest_move_Å": 0.3, "lesser_sites_passed": 5}, {"top_eV": 2.02, "neighbours_at_the_top_Å": "O 2.04, O 2.20, O 2.29, O 2.34, Al 2.42, O 2.57, O 2.60, O 2.85", "next_site_eV": 2.0, "neighbours_there_Å": "O 2.07, O 2.25, O 2.31, O 2.32, O 2.33, O 2.38, Al 2.41", "guest_moves_Å": 3.3, "film's_largest_move_Å": 0.4}], "film's_bonds_changed_at_the_end": "none", "lasting_change_in_the_film_eV": 0.0}}, "cell 4": {"search": "12 paths that a learned potential proposed, 272 pulls and 11 bands met 81 sites and 47 converged saddles, in 8,706 force calls, of which the last 4,687 gained little or nothing.", "barrier_eV": {"r²SCAN": 2.82, "r²SCAN+rVV10": 2.78, "PBEsol": 2.45, "HSE06": 2.81, "DD-PBE0": 2.9}, "r²SCAN": {"lowest_site": {"film's_bonds_changed": "none", "neighbours_Å": "O 2.26, O 2.28, O 2.42, O 2.42, O 2.57, O 2.66, O 2.81, O 2.87", "guest's_Bader_charge_e": 0.87, "cell's_moment_μB": 0, "film's_strain_energy_eV": 0.64, "atoms_within_3.6_Å_of_the_guest_xyz": "O 1.26 0.07 1.87; O 1.77 -1.29 -0.62; O -0.34 2.40 0.02; O -0.83 -1.51 1.71; O -0.58 -0.85 -2.35; O 2.10 1.63 -0.17; O -2.29 0.95 1.31; Al -2.00 2.01 -0.04; O -2.41 0.83 -1.32; Al -2.38 -0.78 1.41; Al 2.69 0.22 -1.08; Al 1.71 1.85 1.67; Al -2.27 -1.09 -1.70; Al 0.93 2.75 -1.08; Al 1.26 -1.53 -2.40; Al 0.41 -0.99 3.01; Al 1.83 -2.52 0.79; O 1.90 0.23 -2.65; O -2.91 -1.54 -0.10"}, "highest_top": {"distance_from_the_lowest_site_Å": 2.9, "film's_bonds_changed_since_then": {"broken": {"Al–O": 5}, "made": {"Al–O": 6}}, "neighbours_Å": "O 1.97, O 1.99, O 2.18, Al 2.40, O 2.45, O 2.50", "guest's_Bader_charge_e": 0.84, "cell's_moment_μB": 0, "film's_strain_energy_eV": 2.16, "atoms_within_3.6_Å_of_the_guest_xyz": "O 0.05 -1.64 1.08; O -0.02 1.95 -0.40; O -1.22 -0.35 -1.77; Al -0.61 1.32 -1.91; O 0.19 1.07 2.19; O 2.12 -0.62 -1.17; Al 1.56 -2.13 -0.30; Al 0.29 -0.64 2.57; Al 0.66 2.40 1.13; Al -1.49 -2.54 1.05; O 0.35 -2.82 -1.44; O 0.76 1.20 -2.96; Al -0.56 -1.80 -2.71; O -2.79 -2.01 -0.01; O -3.37 0.70 -0.56"}, "hops": [{"top_eV": 0.96, "neighbours_at_the_top_Å": "O 2.31, O 2.35, O 2.38, O 2.41, O 2.57, O 2.69, O 2.74", "next_site_eV": 0.38, "neighbours_there_Å": "O 2.29, O 2.37, O 2.39, O 2.41, O 2.65, O 2.65, O 2.90, Al 3.10", "guest_moves_Å": 0.4, "film's_largest_move_Å": 1.5, "lesser_sites_passed": 2}, {"top_eV": 2.82, "neighbours_at_the_top_Å": "O 1.97, O 1.99, O 2.18, Al 2.40, O 2.45, O 2.50", "next_site_eV": 0.18, "neighbours_there_Å": "O 2.17, O 2.34, O 2.53, O 2.57, O 2.60, Al 2.83", "guest_moves_Å": 4.5, "film's_largest_move_Å": 0.4}, {"top_eV": 0.99, "neighbours_at_the_top_Å": "O 2.21, O 2.38, O 2.58, O 2.59, O 2.68, Al 2.84, O 2.84", "next_site_eV": 0.12, "neighbours_there_Å": "O 2.39, O 2.54, O 2.65, O 2.66, O 2.71, O 2.84", "guest_moves_Å": 1.1, "film's_largest_move_Å": 1.4, "lesser_sites_passed": 1}, {"top_eV": 2.14, "neighbours_at_the_top_Å": "O 2.16, O 2.22, O 2.28, O 2.29, O 2.45, O 2.57", "next_site_eV": 1.54, "neighbours_there_Å": "O 2.07, O 2.17, O 2.18, O 2.21, O 2.54", "guest_moves_Å": 5.1, "film's_largest_move_Å": 2.0, "lesser_sites_passed": 4}, {"top_eV": 2.18, "neighbours_at_the_top_Å": "O 2.05, O 2.08, O 2.25, O 2.26", "next_site_eV": 1.6, "neighbours_there_Å": "O 2.13, O 2.15, O 2.20, O 2.20, O 2.27, O 2.62", "guest_moves_Å": 2.7, "film's_largest_move_Å": 0.8}], "film's_bonds_changed_at_the_end": {"broken": {"Al–O": 3}, "made": {"Al–O": 4}}, "lasting_change_in_the_film_eV": 1.69}}}, "doubts": ["Some of these results are doubtful; see the notes after them."], "notes_on_the_results": {"doubts": ["In cell 1 the guest leaves the film damaged, so a lower way probably exists, which may be a collective one.", "In cell 4 the guest leaves the film damaged, so a lower way probably exists, which may be a collective one."]}, "run_times": ["further relaxations at one charge, in r²SCAN at the searches' cutoff, in our DFT code, 4 runs (111 atoms): 422 to 532 s each on 8 vCPUs (AMD EPYC).", "a stretch of the search for hops, in r²SCAN at the searches' cutoff, in our DFT code, 9 runs (111 atoms): 492 to 7,333 s each on 8 vCPUs (AMD EPYC).", "searches for saddles and their ends with a learned potential, and not DFT, 6 runs (111 atoms): 175 to 464 s each on one shared H100.", "saddles from proposed paths, in r²SCAN at the searches' cutoff, in our DFT code, 3 runs (111 atoms): 462 to 1,511 s each on 8 vCPUs (AMD EPYC).", "single points in r²SCAN, with the search for lower states, in our DFT code, 13 runs (110 to 111 atoms): 32 to 238 s each on 8 vCPUs (AMD EPYC, Intel Xeon).", "single points in r²SCAN, then r²SCAN+rVV10, then PBEsol, with the search for lower states, in our DFT code, 9 runs (111 atoms): 56 to 81 s each on 8 vCPUs (AMD EPYC, Intel Xeon).", "single points in HSE06, then DD-PBE0, with the search for lower states, in our DFT code, 9 runs (111 atoms): 12 to 22 s each on one H200.", "relaxations of the film with the guest taken out, in r²SCAN at the searches' cutoff, in our DFT code, 4 runs (110 atoms): 85 to 137 s each on 4 vCPUs (AMD EPYC).", "single point with r²SCAN, then the RPA, in our DFT code, 3 runs (111 atoms): 30 to 38 s each on one H200.", "bands that could complete a lower chain, in r²SCAN at the searches' cutoff, in our DFT code, 3 runs (111 atoms): 29 to 36 s each on one H100."]}